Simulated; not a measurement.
{"formula": "Ti4C2As", "space_group": "Cmcm", "property": "Bader charges", "method": {"name": "r²SCAN, with Bader's analysis of the density", "program": "our DFT code", "known_error": "In our tests on over 100 crystals, our DFT code's and VASP's mean charges of an element differed by 0.01 e in the median, and by about 0.3 e at most, in perchlorates, where our DFT code's match a calculation with all the electrons."}, "notes": ["Sites are numbered by element in the order of the structure's list, and are given only where an element's atoms differ by 0.05 e or more.", "A Bader charge is not an oxidation state: in a salt it's usually smaller, and in an alloy it also counts how the atoms share the space.", "Our own script averages the atoms' charges, and gives any maximum of the density on a bond between two like atoms of a non-metal or metalloid to those atoms.", "Electrons between the atoms, as in an electride, count as an atom's unless the density has a maximum there."], "values": {"mean_charges_e": {"Ti": 1.44, "C": -2.07, "As": -1.65}, "charges_of_unlike_sites_e": {"Ti1": 1.64, "Ti2": 1.27, "Ti3": 1.43}, "mean_basin_volumes_Å3": {"Ti": 9.9, "C": 13.8, "As": 22.8}}, "structure": {"cell": {"a": 3.222, "b": 10.31, "c": 10.82}, "sites": [["Ti", "4a", 0, 0, 0], ["Ti", "4c", 0, 0.4223, 0.25], ["Ti", "8f", 0, 0.2618, 0.6058], ["C", "8f", 0, 0.3652, 0.0617], ["As", "4c", 0, 0.1084, 0.25]], "relaxed_in": "r²SCAN", "starting_structure": "a calculated one from the Alexandria database"}, "ground_state": {"method": "r²SCAN", "program": "our DFT code", "energy_above_hull_meV_per_atom": 31, "magnetic_order": "none"}, "run_times": {"this_property": ["Our DFT code, r²SCAN single point with Bader charges (14 atoms, 576 k-points): 18 s on 16 vCPUs (AMD EPYC)."]}}